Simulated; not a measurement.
{"formula": "Ag2SnSiTe4", "space_group": "Fmm2", "property": "effective masses", "method": {"name": "r²SCAN+rVV10 without spin–orbit coupling or phonons, as the bare bands' conductivity masses, averaged over each edge's carriers at 300 K", "program": "The DFT code and BoltzTraP2 26.3.1", "known_error": "In our tests against HSE06 with spin–orbit coupling, r²SCAN's mean masses were 8% off for the electrons of 12 semiconductors and 13% off for the holes of nine, which were mostly too light."}, "notes": ["A carrier's mass is the harmonic mean over directions.", "The distance to the next band is the least at one k-point, among the states within 0.1 eV of the edge.", "Spin–orbit coupling on its heavy atoms can change the masses markedly.", "Coordinates of k are in the reciprocal axes of the conventional cell.", "The remaining notes are on the crystal's structure and ground state.", "r²SCAN+rVV10 puts Cu's and Ag's filled d levels too high, so such a compound's gap is typically 0.6 to 1.1 eV too narrow, and can close."], "structure": {"cell": {"a": 8.393, "b": 10.128, "c": 11.712}, "sites": [["Ag", "8b", 0.25, 0.25, 0], ["Sn", "4a", 0, 0, 0.2207], ["Si", "4a", 0, 0, 0.7647], ["Te", "8c", 0, 0.2112, 0.6557], ["Te", "8d", 0.2421, 0, 0.8972]], "relaxed_in": "r²SCAN+rVV10", "starting_structure": "a calculated one from the Alexandria database"}, "values": {"electron_mass_mₑ": 0.22, "electron_masses_by_direction_mₑ": {"along a": 0.15, "along c": 0.3, "along b": 0.3}, "electron_density_of_states_mass_mₑ": 0.22, "effective_density_of_conduction_states_at_300_K_per_cm3": 2.7e+18, "conduction_bottom_at": "zone-boundary point k = (1, 0, 0)", "distance_to_the_next_conduction_band_eV": 1.58, "hole_mass_mₑ": 0.33, "hole_masses_by_direction_mₑ": {"along b": 0.19, "along a": 0.44, "along c": 0.59}, "hole_density_of_states_mass_mₑ": 1.1, "effective_density_of_valence_states_at_300_K_per_cm3": 2.9e+19, "valence_top_at": "near k = (0, 0.5, 1)", "distance_to_the_next_valence_band_eV": 0.19}, "ground_state": {"method": "r²SCAN+rVV10", "program": "dft", "energy_above_hull_meV_per_atom": 71, "magnetic_order": "none"}, "run_times": {"this_property": ["r²SCAN+rVV10 single point with band energies (8 atoms, 105 k-points, bands at 45 k-points): 31 s on 4 vCPUs (AMD EPYC).", "r²SCAN+rVV10 single point with band energies, 5 runs (8 atoms, 105 k-points): from 23 s (bands at 258 k-points) to 31 s (bands at 251 k-points) on 16 vCPUs (AMD EPYC), summing to 2.3 min.", "BoltzTraP2, band interpolation and Boltzmann transport (8 atoms, 3 bands, 770 irreducible k-points): 27 s on 4 vCPUs (AMD EPYC).", "Together these used 40 vCPU-minutes."]}}